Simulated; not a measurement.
{"series": "Ions by the loss of NH2 from GaH₃₋ₙ(NH2)ₙ, in the gas", "what_changes": "the number of H ligands that NH2 replaces, n", "about": "These values are gathered from the members' own records, and the series may have further members that aren't given here. A pair of members is compared in the methods that have both. The methods disagree on it if two put it in opposite orders, each by more than any stated margin, and it's otherwise too close to tell if one is within that margin. Signs are counted likewise. A percentage is null where the mean size is within the margin. Agreement between methods doesn't show that they're right.", "quantities": [{"quantity": "the threshold at 0 K of dissociative attachment, with the electron on what is lost, in eV", "methods_and_checks": ["A threshold is the least energy that an electron has to bring for the parts at rest, with no barrier or resonance calculated, and a negative one means that the step gives out energy. Single points in PySCF, in a triple-zeta basis with diffuse functions (quadruple zeta for CCSD(T)), on ωB97X-D3(BJ) structures, with a shared spin–orbit shift and, unless the value is vertical, zero-point energy. A member may never have been made. Each ion has the lowest form that any start reached. Other isomers weren't searched for, and may lie lower. Thresholds of attachment aren't checked against measurements."], "members": [{"member": "e⁻ + GaH2(NH2) → GaH2 + NH2⁻", "ωB97M-V": 3.29, "PBE0-D3(BJ)": 3.31, "r²SCAN-D4": 3.26, "B2GP-PLYP-D3(BJ)": 3.35, "CCSD(T)": 3.32}, {"member": "e⁻ + GaH(NH2)2 → GaH(NH2) + NH2⁻", "ωB97M-V": 3.2, "PBE0-D3(BJ)": 3.21, "r²SCAN-D4": 3.12, "B2GP-PLYP-D3(BJ)": 3.23, "CCSD(T)": 3.21}, {"member": "e⁻ + Ga(NH2)3 → Ga(NH2)2 + NH2⁻", "ωB97M-V": 3.15, "PBE0-D3(BJ)": 3.14, "r²SCAN-D4": 3.03, "B2GP-PLYP-D3(BJ)": 3.17, "CCSD(T)": 3.16}], "agreement": {"margin": 0.05, "all methods": {"on_each_member's_sign": {"agree": 3, "disagree": 0}, "on_each_pair's_order": {"agree": 2, "disagree": 0, "too_close_to_tell": 1}}, "PBE0-D3(BJ) against ωB97M-V": {"on_each_member's_sign": {"agree": 3, "disagree": 0}, "on_each_pair's_order": {"agree": 2, "disagree": 0, "too_close_to_tell": 1}, "mean_difference": 0.00667, "mean_absolute_difference_as_percent_of_the_mean_size": 0.4, "mean_absolute_difference_in_changes_between_members_as_percent_of_their_mean_size": 21.4}, "r²SCAN-D4 against ωB97M-V": {"on_each_member's_sign": {"agree": 3, "disagree": 0}, "on_each_pair's_order": {"agree": 2, "disagree": 0, "too_close_to_tell": 1}, "mean_difference": -0.0767, "mean_absolute_difference_as_percent_of_the_mean_size": 2.4, "mean_absolute_difference_in_changes_between_members_as_percent_of_their_mean_size": 64.3}, "B2GP-PLYP-D3(BJ) against ωB97M-V": {"on_each_member's_sign": {"agree": 3, "disagree": 0}, "on_each_pair's_order": {"agree": 2, "disagree": 0, "too_close_to_tell": 1}, "mean_difference": 0.0367, "mean_absolute_difference_as_percent_of_the_mean_size": 1.1, "mean_absolute_difference_in_changes_between_members_as_percent_of_their_mean_size": 28.6}, "CCSD(T) against ωB97M-V": {"on_each_member's_sign": {"agree": 3, "disagree": 0}, "on_each_pair's_order": {"agree": 2, "disagree": 0, "too_close_to_tell": 1}, "mean_difference": 0.0167, "mean_absolute_difference_as_percent_of_the_mean_size": 0.5, "mean_absolute_difference_in_changes_between_members_as_percent_of_their_mean_size": 14.3}}}, {"quantity": "the threshold at 0 K of dissociative ionisation, in eV", "methods_and_checks": ["A threshold is the least energy that an electron has to bring for the parts at rest, with no barrier or resonance calculated, and a negative one means that the step gives out energy. Single points in PySCF, in a triple-zeta basis with diffuse functions (quadruple zeta for CCSD(T)), on ωB97X-D3(BJ) structures, with a shared spin–orbit shift and, unless the value is vertical, zero-point energy. A member may never have been made. Each ion has the lowest form that any start reached. Other isomers weren't searched for, and may lie lower. The check that follows covers only the members that are marked as within it. On 16 measured thresholds of dissociative ionisation (of halomethanes, three hydrides and three carbonyls), ωB97M-V is off by a mean of 0.25 eV (2.1%), which passes the limit of 3% that was set beforehand, as do its trends."], "members": [{"member": "e⁻ + GaH2(NH2) → GaH2⁺ + NH2 + 2 e⁻", "ωB97M-V": 10.92, "PBE0-D3(BJ)": 10.9, "r²SCAN-D4": 10.96, "B2GP-PLYP-D3(BJ)": 10.95, "CCSD(T)": 11.04}, {"member": "e⁻ + GaH(NH2)2 → GaH(NH2)⁺ + NH2 + 2 e⁻", "ωB97M-V": 10.62, "PBE0-D3(BJ)": 10.56, "r²SCAN-D4": 10.58, "B2GP-PLYP-D3(BJ)": 10.63, "CCSD(T)": 10.75}, {"member": "e⁻ + Ga(NH2)3 → Ga(NH2)2⁺ + NH2 + 2 e⁻", "ωB97M-V": 10.4, "PBE0-D3(BJ)": 10.3, "r²SCAN-D4": 10.31, "B2GP-PLYP-D3(BJ)": 10.4, "CCSD(T)": 10.53}], "agreement": {"margin": 0.05, "all methods": {"on_each_member's_sign": {"agree": 3, "disagree": 0}, "on_each_pair's_order": {"agree": 3, "disagree": 0}}, "PBE0-D3(BJ) against ωB97M-V": {"on_each_member's_sign": {"agree": 3, "disagree": 0}, "on_each_pair's_order": {"agree": 3, "disagree": 0}, "mean_difference": -0.06, "mean_absolute_difference_as_percent_of_the_mean_size": 0.6, "mean_absolute_difference_in_changes_between_members_as_percent_of_their_mean_size": 15.4}, "r²SCAN-D4 against ωB97M-V": {"on_each_member's_sign": {"agree": 3, "disagree": 0}, "on_each_pair's_order": {"agree": 3, "disagree": 0}, "mean_difference": -0.03, "mean_absolute_difference_as_percent_of_the_mean_size": 0.5, "mean_absolute_difference_in_changes_between_members_as_percent_of_their_mean_size": 25.0}, "B2GP-PLYP-D3(BJ) against ωB97M-V": {"on_each_member's_sign": {"agree": 3, "disagree": 0}, "on_each_pair's_order": {"agree": 3, "disagree": 0}, "mean_difference": 0.0133, "mean_absolute_difference_as_percent_of_the_mean_size": 0.1, "mean_absolute_difference_in_changes_between_members_as_percent_of_their_mean_size": 5.8}, "CCSD(T) against ωB97M-V": {"on_each_member's_sign": {"agree": 3, "disagree": 0}, "on_each_pair's_order": {"agree": 3, "disagree": 0}, "mean_difference": 0.127, "mean_absolute_difference_as_percent_of_the_mean_size": 1.2, "mean_absolute_difference_in_changes_between_members_as_percent_of_their_mean_size": 1.9}}}, {"quantity": "the threshold at 0 K of dissociative attachment, with the electron on what remains, in eV", "methods_and_checks": ["A threshold is the least energy that an electron has to bring for the parts at rest, with no barrier or resonance calculated, and a negative one means that the step gives out energy. Single points in PySCF, in a triple-zeta basis with diffuse functions (quadruple zeta for CCSD(T)), on ωB97X-D3(BJ) structures, with a shared spin–orbit shift and, unless the value is vertical, zero-point energy. A member may never have been made. Each ion has the lowest form that any start reached. Other isomers weren't searched for, and may lie lower. Thresholds of attachment aren't checked against measurements."], "members": [{"member": "e⁻ + GaH2(NH2) → GaH2⁻ + NH2", "ωB97M-V": 2.78, "PBE0-D3(BJ)": 2.74, "r²SCAN-D4": 2.69, "B2GP-PLYP-D3(BJ)": 2.92, "CCSD(T)": 2.85}, {"member": "e⁻ + GaH(NH2)2 → GaH(NH2)⁻ + NH2", "ωB97M-V": 2.66, "PBE0-D3(BJ)": 2.63, "r²SCAN-D4": 2.54, "B2GP-PLYP-D3(BJ)": 2.75, "CCSD(T)": 2.72}, {"member": "e⁻ + Ga(NH2)3 → Ga(NH2)2⁻ + NH2", "ωB97M-V": 2.35, "PBE0-D3(BJ)": 2.33, "r²SCAN-D4": 2.21, "B2GP-PLYP-D3(BJ)": 2.4, "CCSD(T)": 2.39}], "agreement": {"margin": 0.05, "all methods": {"on_each_member's_sign": {"agree": 3, "disagree": 0}, "on_each_pair's_order": {"agree": 3, "disagree": 0}}, "PBE0-D3(BJ) against ωB97M-V": {"on_each_member's_sign": {"agree": 3, "disagree": 0}, "on_each_pair's_order": {"agree": 3, "disagree": 0}, "mean_difference": -0.03, "mean_absolute_difference_as_percent_of_the_mean_size": 1.2, "mean_absolute_difference_in_changes_between_members_as_percent_of_their_mean_size": 4.7}, "r²SCAN-D4 against ωB97M-V": {"on_each_member's_sign": {"agree": 3, "disagree": 0}, "on_each_pair's_order": {"agree": 3, "disagree": 0}, "mean_difference": -0.117, "mean_absolute_difference_as_percent_of_the_mean_size": 4.5, "mean_absolute_difference_in_changes_between_members_as_percent_of_their_mean_size": 11.6}, "B2GP-PLYP-D3(BJ) against ωB97M-V": {"on_each_member's_sign": {"agree": 3, "disagree": 0}, "on_each_pair's_order": {"agree": 3, "disagree": 0}, "mean_difference": 0.0933, "mean_absolute_difference_as_percent_of_the_mean_size": 3.6, "mean_absolute_difference_in_changes_between_members_as_percent_of_their_mean_size": 20.9}, "CCSD(T) against ωB97M-V": {"on_each_member's_sign": {"agree": 3, "disagree": 0}, "on_each_pair's_order": {"agree": 3, "disagree": 0}, "mean_difference": 0.0567, "mean_absolute_difference_as_percent_of_the_mean_size": 2.2, "mean_absolute_difference_in_changes_between_members_as_percent_of_their_mean_size": 7.0}}}]}